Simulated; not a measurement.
{"formula": "Zr2RhAu", "space_group": "P4/mmm", "property": "plasma frequency and Fermi velocity", "method": {"name": "r²SCAN", "program": "The DFT code and BoltzTraP2 26.3.1", "known_error": "In our tests on 28 metals, its plasma frequencies missed the measured ones by 13% in the median and were mostly too high, most of all in the magnets Fe and FeSn, at 1.7 and 2.6 times the measured."}, "notes": ["BoltzTraP2 interpolated the bands from 1560 irreducible k-points. The sums over the Fermi surface are at 300 K, without spin–orbit coupling. The plasma frequency is Drude's, unscreened. All electrons are taken to have one mean free path λ, which isn't calculated. Correlations that make electrons heavier are left out.", "These are the figures of the magnetic order that is given, and can change much with that order."], "caution": "The crystal's structure or ground state is in some doubt; see the notes after the results.", "values": {"plasma_frequency_eV": 4.51, "rms_fermi_velocity_1e5_m_per_s": 4.36, "resistivity_times_mean_free_path_1e-16_ohm_m2": 11.3, "lowest_plasma_frequency_eV": 2.48, "highest_plasma_frequency_eV": 5.24, "resistivity_times_mean_free_path_along_best_axis_1e-16_ohm_m2": 8.39, "resistivity_times_mean_free_path_along_worst_axis_1e-16_ohm_m2": 35.7}, "structure": {"cell": {"a": 3.167, "c": 7.456}, "sites": [["Zr", "2g", 0, 0, 0.2333], ["Rh", "1c", 0.5, 0.5, 0], ["Au", "1d", 0.5, 0.5, 0.5]], "relaxed_in": "r²SCAN", "starting_structure": "a calculated one from the Alexandria database"}, "ground_state": {"method": "r²SCAN", "program": "dft", "energy_above_hull_meV_per_atom": 98, "magnetic_order": "antiferromagnetic", "kind_of_order_is_decided_in_this_method": false}, "notes_on_the_results": {"notes": ["The plasma frequency is 5.24 eV in the ab plane and 2.48 along c, with a root mean square of 4.51. On their own k-mesh, these sums have 0.77 states per eV and atom at the Fermi level.", "The resistivity times λ is 8.39 × 10⁻¹⁶ Ω m² in the ab plane and 35.7 along c, with a harmonic mean of 11.3.", "The remaining notes are on the crystal's structure and ground state.", "The magnetic order is undecided, since the lowest states are too close to rank with confidence. Only some starts reach its moments, and DFT often gives such a metal moments that the real one lacks, so this one's may not be real."]}, "run_times": {"this_property": ["r²SCAN single point with band energies, 8 runs (4 atoms, 2,700 k-points, spin-polarised): from 14 s (bands at 252 k-points) to 26 s (bands at 320 k-points) on 16 vCPUs (Intel Xeon), summing to 3.0 min.", "BoltzTraP2, band interpolation and Boltzmann transport, 4 runs (4 atoms, 10 bands): from 10 s (105 irreducible k-points) to 25 s (1,560 irreducible k-points) on 4 vCPUs (AMD EPYC), summing to 59 s.", "Together these used 52 vCPU-minutes."]}}